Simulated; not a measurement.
{"step": "CCCC* → 2 C2*", "face": "δ-Ni₂Si(100)", "about": "Part of a survey of atoms and small clusters of C, B, Si and P, some with N or O, which a precursor or co-reactant might leave in the thermal atomic layer deposition of Ni2Si on itself. The slab was cut from the crystal at rev-vdW-DF2's lattice (a = 5.016, b = 3.715, c = 7.040 Å), and is 6.9 Å thick, with its lowest 44% of atoms held and Ni outermost. In rev-vdW-DF2 it had the lowest surface energy, by only 1 to 3%, of 57 endings of 9 low-index faces that aren't polar, each in its smallest cell, at chemical potentials midway between those of the film's equilibria with its two neighbouring solids. In rev-vdW-DF2's tests of this slab with Cl, CO and an adatom, a finer k-mesh than the energies' moved an energy of adsorption by up to 0.007 eV (0.5%), a wider cell (where the site was the same) by 0.009 eV (0.7%), and more held layers by 0.07 eV (5.0%), where the percentages are of those energies' mean size. The film is taken to be this form of the crystal, though it may grow in another, or be amorphous.", "method": "Plane-wave PAW DFT in our DFT code. rev-vdW-DF2 made the structures and vibrations, from starts that learned potentials proposed, and r²SCAN+rVV10, optB88-vdW and RPBE are single points on those structures. optB88-vdW is close kin to rev-vdW-DF2, so their agreement shows little, and RPBE has no dispersion, so it binds large fragments too weakly. A star marks what is adsorbed. Each fragment is alone in its cell on a clean face, where a film that grows is crowded and rough. Energies are electronic, with no zero-point energy unless they say so. The slab is Ni48Si24, with its lowest 32 atoms held, in a cell of 1.05 nm² by 22.5 Å, with a dipole correction. Its k-mesh is 2×2 shifted for structures and 3×3 for energies, which are extrapolated from a Gaussian smearing of 0.2 eV. Each energy had a search for lower electronic states. rev-vdW-DF2's also tested for a magnet, and the other methods have spin only where it found one. Wavenumbers are with the slab held still, so by the reduced mass the stretch of a bond to one of its atoms is too low, by up to about half where that atom is much the lighter. Reactants and products are each at their lowest found, and apart, from runs that aren't among those timed here. Atoms count as bonded within 1.22 times the sum of their covalent radii plus 0.1 Å, and hollows of different stacking aren't told apart.", "search": "The learned potential PET-MAD began 18 scans and 40 guesses with the bonds half made, and refined the lowest, which it also tried at 24 other places. Another learned potential climbed from 32 copies of the lowest tops. DFT tried 4 of the lowest paths, and a lower one may exist. Moves between sites and conformers are taken to be faster than the step. One calculator jumped between all these structures, which is the likely cause of any warning on its trajectory's energy.", "known_errors": ["Against 15 barriers of small molecules on Ru, Rh, Ir and NiAl, derived from measurements (three are those of functionals that match molecular beams, one of them RPBE), the mean absolute error was 0.41 eV (46% of the mean size) in rev-vdW-DF2, 0.50 (55%) in r²SCAN+rVV10, 0.35 (39%) in optB88-vdW and 0.16 (18%) in RPBE. On average rev-vdW-DF2 put the 7 from the gas 0.56 eV (77%) too low, the 5 splittings on the surface 0.29 eV (31%) too low and the 3 recombinations 0.28 eV (22%) too high. In rev-vdW-DF2, 29 differences between them of over 0.2 eV (0.87 on average) were 58% off, and 86% had the right sign. So rev-vdW-DF2 missed our pass mark (0.2 eV and 25%, with differences under 50% off and 85% right in sign). RPBE met it. Trends between faces are barely tested. No measured case had a halogen, a precursor or a large ligand, or was on Mo or a silicide.", "No measured case had B, Si, P, a bare cluster or a C–C scission, and the error in an energy of formation grows with each atom.", "A random 162 steps were searched again on PET-MAD alone, about three times as hard and from another seed. In rev-vdW-DF2 its top was over 0.1 eV lower (about 14% of a typical barrier) in 24, and that much higher in 11. Only 10 of the lower ones were converged saddles that lead to the products, and those were at most 0.5 eV lower.", "As a test of the program alone, VASP made r²SCAN+rVV10 single points on the same structures for 1099 steps of smaller fragments without spin. Its barriers differed from our DFT code's by a mean 0.004 eV (0.6% of their mean size), and by at most 0.03."], "outcome": "The top is a saddle that was converged on DFT's forces, with a negative curvature along its mode. DFT relaxations from its two sides gave the structures before and after it. Those could stop at 0.05 eV/Å, so either may be a shelf and no true minimum.", "top_above_the_reactants_eV": {"rev-vdW-DF2": 0.99, "r²SCAN+rVV10": 0.88, "optB88-vdW": 1.11, "RPBE": 1.41, "range": "0.53 eV, 48% of their mean size (0.23 eV without RPBE)"}, "reaction_energy_eV": {"rev-vdW-DF2": -0.23, "r²SCAN+rVV10": -0.31, "optB88-vdW": -0.07, "RPBE": -0.18, "range": "0.24 eV, 122% of their mean size (0.24 eV without RPBE)", "signs": "agree"}, "rates": {"about": "By transition-state theory, at kT/h over the highest in free energy of the top and the two sides, with no tunnelling, diffusion or count of equivalent paths. Where two fragments meet, a constant is per site, and is to be multiplied by both coverages. The adsorbate's atoms vibrate harmonically on a rigid slab, with imaginary modes and those under 50 cm⁻¹ raised to that, which understates the entropy of what is loosely bound.", "°C": [200, 300, 400], "forward": {"rev-vdW-DF2_zero_point_change_to_the_top_eV": -0.05, "rev-vdW-DF2_prefactor_over_the_top_at_300_°C_per_s": "1.2e+12", "log10_rate_constant_per_s": {"rev-vdW-DF2": [2.1, 3.8, 5.1], "r²SCAN+rVV10": [3.2, 4.8, 5.8], "optB88-vdW": [0.8, 2.8, 4.2], "RPBE": [-2.4, 0.1, 1.9], "range": [5.6, 4.7, 3.9], "range_without_RPBE": [2.4, 2.0, 1.6]}}, "backward": {"rev-vdW-DF2_zero_point_change_to_the_top_eV": 0.0, "rev-vdW-DF2_prefactor_over_the_top_at_300_°C_per_s": "4.2e+12", "log10_rate_constant_per_s": {"rev-vdW-DF2": [-0.4, 1.9, 3.5], "r²SCAN+rVV10": [-0.2, 2.1, 3.7], "optB88-vdW": [0.1, 2.3, 3.8], "RPBE": [-4.3, -1.4, 0.7], "range": [4.4, 3.7, 3.1], "range_without_RPBE": [0.5, 0.4, 0.3]}}}, "in_rev-vdW-DF2": {"apart": {"CCCC*": "C to 2 Ni; C to 1 Ni; C to 1 Si; C to 1 Ni and 1 Si", "C2*": "C to 2 Ni and 1 Si (×2)"}, "along_the_path": {"before": {"eV_against_the_top_on_the_structures_mesh": -0.65, "parting_C2–C3_Å": 1.47, "bonded": "C to 3 Ni and 1 Si (×2); C to 2 Ni and 1 Si; C to 1 Si"}, "top": {"eV_against_the_top_on_the_structures_mesh": 0.0, "parting_C2–C3_Å": 2.05, "bonded": "C to 3 Ni and 1 Si (×2); C to 2 Ni and 1 Si (×2)"}, "after": {"eV_against_the_top_on_the_structures_mesh": -0.34, "parting_C2–C3_Å": 2.77, "bonded": "C to 3 Ni and 1 Si (×2); C to 2 Ni and 1 Si (×2)"}}, "at_the_top": {"bonds_to_the_slab_Å": {"C1–Ni(s)": [1.95, 2.09, 2.13], "C1–Si(s)": [2.05], "C2–Si(s)": [1.9], "C2–Ni(s)": [2.08, 2.12], "C3–Si(s)": [1.84], "C3–Ni(s)": [2.16, 2.18], "C4–Si(s)": [1.87], "C4–Ni(s)": [1.91, 2.01, 2.1]}, "own_bonds_Å": {"C1–C2": 1.35, "C3–C4": 1.35}, "bader_charge_e": -3.33, "bader_charges_e": {"C1": -0.71, "C2": -0.84, "C3": -0.81, "C4": -0.97}, "work_function_eV": {"clean": 4.95, "with_it": 5.05}, "d_band_centre_of_the_bonded_atoms_when_clean_eV": -1.58, "largest_move_of_a_slab_atom_Å": 0.73, "wavenumbers_cm-1": "428i 304 334 344 373 406 429 501 513 604 1367 1424", "structure_Å": "C1 0.00 0.00 0.65; C2 -0.28 -1.31 0.51; C3 -2.28 -1.59 0.20; C4 -2.61 -2.89 0.05; Ni(s) -0.36 -0.43 -1.41; Si(s) 1.18 1.16 -0.55; Ni(s) -1.03 1.55 0.06; Ni(s) 1.72 -1.01 0.05; Si(s) 0.15 -2.78 -0.61; Ni(s) -2.04 -2.24 -1.87; Si(s) -2.65 0.05 -0.58; Ni(s) -4.22 -1.95 -0.69; Si(s) -3.92 -4.23 0.05; Ni(s) -1.57 -4.34 -0.61"}}, "run_times": ["a search for a fragment's poses with the learned potential PET-MAD (76 atoms): 392 s on 16 vCPUs (Intel Xeon).", "a search for a step's saddles with the learned potential PET-MAD (76 atoms): 643 s on 16 vCPUs (AMD EPYC).", "rev-vdW-DF2 search for a saddle and its ends in our DFT code, with the learned potential PET-MAD choosing the steps, 2 runs (76 atoms): 267 to 866 s each on 16 vCPUs (AMD EPYC, Intel Xeon).", "rev-vdW-DF2 relaxation of a slab in our DFT code (72 atoms): 23 s on 16 vCPUs (AMD EPYC).", "rev-vdW-DF2 single point on a slab in our DFT code, with a search for lower electronic states, 3 runs (72 to 76 atoms): 21 to 216 s each on 16 vCPUs (AMD EPYC).", "r²SCAN+rVV10 single point on a slab in our DFT code, with a search for lower electronic states, 2 runs (72 to 76 atoms): 89 to 194 s each on 16 vCPUs (AMD EPYC).", "optB88-vdW single point on a slab in our DFT code, with a search for lower electronic states, 2 runs (72 to 76 atoms): 32 to 43 s each on 16 vCPUs (AMD EPYC).", "RPBE single point on a slab in our DFT code, with a search for lower electronic states, 2 runs (72 to 76 atoms): 26 to 46 s each on 16 vCPUs (AMD EPYC, Intel Xeon).", "searches for saddles and their ends with a learned potential, and not DFT (76 atoms): 10 s on one shared H100.", "rev-vdW-DF2 force constants of an adsorbate by finite differences in our DFT code (76 atoms): 498 s on 16 vCPUs (Intel Xeon)."]}